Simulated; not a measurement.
{"formula": "RbClO3", "space_group": "R3m", "property": "the optical frequencies, with the atoms that move in each", "method": {"name": "lattice dynamics at Γ, starting from the crystal as relaxed in rVV10", "program": "VASP 6.6.1", "run_in": "rVV10", "as_run": ["VASP calculated the vibrations at Γ from displacements in rVV10, for the relaxed crystal."], "in_general": "The harmonic frequencies at the zone centre of the primitive cell are calculated in the ground state's own method and magnetic order, for a metal or an insulator. They leave out the longitudinal shift, anharmonicity and the rest of the zone, so they can't show that a crystal is stable. Against 15 or more crystals' measurements, r²SCAN's and HSE06's highest frequency was typically 2 or 3% off, more if soft. Our DFT code gives the force constants, or VASP the forces on displaced atoms, from which our own scripts take them. The scripts impose the crystal's symmetry and the acoustic sum rule, and find the modes."}, "notes": ["VASP calculated the vibrations at Γ from displacements in rVV10, for the relaxed crystal."], "values": {"lowest_optical_vibration_at_Γ_in_cm⁻¹": 88, "highest_vibration_at_Γ_without_the_longitudinal_shift_in_cm⁻¹": 850}, "structure": {"cell": {"a": 6.041, "c": 8.093}, "sites": [["Rb", "3a", 0, 0, 0], ["Cl", "3a", 0, 0, 0.467], ["O", "9b", 0.1348, 0.8652, 0.3949]], "relaxed_in": "rVV10", "starting_structure": "a measured one from the Crystallography Open Database"}, "notes_on_the_results": {"notes": ["Optical vibrations at Γ in cm⁻¹, each with the element that has the largest share of its kinetic energy: 88 (49% Rb), 113 (×2, 49% Rb), 135 (100% O), 155 (×2, 95% O), 444 (×2, 87% O), 561 (71% O), 838 (×2, 61% O), 850 (71% O). In a polar crystal these are the transverse frequencies.", "Each element's frequency in cm⁻¹, if one of its atoms moved in every primitive cell, all in step, with the other atoms held, as a root mean square over sites and directions: Rb 74, Cl 549 and O 473. The root mean square of all the frequencies at Γ, with the three acoustic ones as zero, is 443 cm⁻¹."]}, "run_times": {"this_calculation": ["VASP, rVV10 forces in one displaced cell for Γ phonons, 8 runs (5 atoms, 108 k-points): 27 to 67 s each on 16 vCPUs, summing to 5.0 min."]}}